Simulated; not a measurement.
{"formula": "HgGa2SeS3", "space_group": "P1", "property": "orbital make-up of the electronic states", "method": {"name": "r²SCAN, with Löwdin's projections of the states", "program": "our DFT code", "known_error": "In our tests on 61 crystals, our DFT code and VASP agreed within 0.05 eV on a centre and 1 point on a share nine times in ten, but another choice of orbitals often changes a share by 10 to 60% of itself, and typically moves a centre by 0.1 eV, or by 0.3 for an early metal's d and 0.7 for a metal's p."}, "notes": ["Our DFT code projects the states on free atoms' orbitals, made orthogonal by Löwdin's method, and our own script averages over energy, so counts and shares are approximate.", "A shell's centre is the mean energy of the middle 80% of its filled states, over all its element's atoms, and its marks are the means around their 10% and 90% points. Its count includes its share of the bonds, so a formally empty shell has one too.", "Energies are from the valence-band top, and states are counted down to −17 eV. A shell may have gaps between its marks, so its centre is a mean and needn't be a level. Weight in a distant band can pull a mark far out, and the centre too.", "The shares of the highest filled and the lowest empty state are means over any states that are degenerate with them. Those within 0.3 eV can differ, since a flatter band nearby can outweigh that state.", "These states are calculated without spin–orbit coupling, which would split Hg 5d and Se 4p.", "The remaining notes are on the crystal's structure and ground state.", "The gap in r²SCAN is typically 20 to 30% too narrow, by our tests."], "caution": "Some of these results are doubtful; see the notes after them.", "values": {"filled_shells": {"Hg 5d": {"electrons_per_atom": 9.9, "centre_eV": -6.08, "lower_mark_eV": -6.6, "upper_mark_eV": -4.5}, "Ga 4s": {"electrons_per_atom": 1.0, "centre_eV": -7.31, "lower_mark_eV": -13.2, "upper_mark_eV": -3.9}, "Ga 4p": {"electrons_per_atom": 1.7, "centre_eV": null, "lower_mark_eV": null, "upper_mark_eV": -1.5}, "Se 4p": {"electrons_per_atom": 4.5, "centre_eV": -1.95, "lower_mark_eV": -5.4, "upper_mark_eV": -0.3}, "S 3p": {"electrons_per_atom": 4.7, "centre_eV": -2.29, "lower_mark_eV": -5.8, "upper_mark_eV": -0.5}}, "shares_within_0.3_eV_of_the_valence_band_top_percent": {"S 3p": 60, "Se 4p": 31, "Hg 5d": 4, "Ga 4p": 2, "the rest": 3}, "shares_within_0.3_eV_of_the_conduction_band_bottom_percent": {"S 3p": 19, "Ga 4s": 17, "Se 4p": 9, "Ga 4p": 1, "the rest": 53}, "shares_of_the_highest_filled_state_percent": {"S 3p": 64, "Se 4p": 27, "Hg 5d": 4, "Ga 4p": 2, "the rest": 3}, "shares_of_the_lowest_empty_state_percent": {"Ga 4s": 19, "S 3p": 16, "Se 4p": 9, "the rest": 56}}, "structure": {"cell": {"a": 5.615, "b": 5.678, "c": 6.495, "alpha": 114.86, "beta": 114.82, "gamma": 90.84}, "sites": [["Hg", "1a", 0, 0, 0], ["Ga", "1a", 0.2457, 0.7428, 0.4947], ["Ga", "1a", 0.4991, 0.5069, 0.0026], ["Se", "1a", 0.5983, 0.1395, 0.7122], ["S", "1a", 0.1402, 0.6011, 0.7341], ["S", "1a", 0.401, 0.4105, 0.2703], ["S", "1a", 0.8695, 0.8582, 0.2719]], "relaxed_in": "r²SCAN", "starting_structure": "a calculated one from the Open Quantum Materials Database"}, "ground_state": {"method": "r²SCAN", "program": "our DFT code", "energy_above_hull_meV_per_atom": 3, "magnetic_order": "none"}, "notes_on_the_results": {"notes": ["Part of Ga 4p lies far down, among the s bands, which pull its lower mark down to −12.6 eV, and can pull its centre too, which comes out at −5.78 eV, so neither is given as a value.", "The rest of the states lies in shells that aren't named, such as most elements' outer s, or in no orbital, as between the atoms. At the conduction-band bottom it is so large that the named shells are a poor description. Most metals' empty p shells aren't projected on, so their neighbours' counts and shares take in part of that weight."]}, "run_times": {"this_property": ["Our DFT code, r²SCAN single point with density of states (7 atoms, 5×5×5 k-mesh, 11×11×11 k-mesh for the density of states): 64 s on 16 vCPUs (Intel Xeon)."]}}